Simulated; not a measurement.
{"formula": "V3Rh3Pd2", "space_group": "Pmmm", "property": "altermagnetism and spin splitting", "method": {"name": "r²SCAN", "program": "dft", "known_error": "Its classing of a given order agreed with a second analysis for all 137 antiferromagnets in our tests, so it is as sure as the calculated order and structure."}, "notes": ["The remaining notes are on the crystal's structure and ground state.", "r²SCAN can give a metal moments that are too large, or that the real one lacks, and can choose the wrong order.", "r²SCAN's large moments on V made several metals' volumes over 5% too large in our tests."], "caution": "The crystal's structure or ground state is in some doubt; see the notes after the results.", "structure": {"cell": {"a": 3.802, "b": 3.851, "c": 7.598}, "sites": [["V", "1a", 0, 0, 0], ["V", "2r", 0, 0.5, 0.2615], ["Rh", "1c", 0, 0, 0.5], ["Rh", "1f", 0.5, 0.5, 0], ["Rh", "1h", 0.5, 0.5, 0.5], ["Pd", "2s", 0.5, 0, 0.2485]], "relaxed_in": "r²SCAN", "starting_structure": "a calculated one from the Alexandria database"}, "values": {"is_altermagnet": false, "largest_spin_moment_within_a_sphere_μB": 1.59}, "ground_state": {"method": "r²SCAN", "program": "dft", "energy_above_hull_meV_per_atom": 75, "magnetic_order": "antiferromagnetic"}, "notes_on_the_results": {"notes": ["In the calculated order, spins are opposed in half of the V1–V2 pairs at 2.77 Å and in all of the V2–V2 pairs at 3.62 Å. An element's sites are numbered as they come in the structure. The real crystal's pattern can be another.", "It isn't an altermagnet, since a translation takes one spin's atoms to the other's, which makes the two spins' bands the same at every k-point. None of the orders that were searched is one.", "The remaining notes are on the crystal's structure and ground state.", "In its magnetic order, a distortion strains the crystal by up to 0.2%, which is averaged out in the structure that is given."]}}